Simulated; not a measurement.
{"formula": "La2Rh3IrSb4", "space_group": "P-4m2", "property": "Mössbauer parameters", "of": {"nucleus": "193Ir"}, "method": {"name": "r²SCAN", "program": "dft", "known_error": "These runs use the DFT code's usual PAW data, as the ground state did."}, "notes": ["The hyperfine field rests on the calculated magnetic order, leaves out its orbital and dipolar parts, which can be as large, and isn't given as a value. It has hardly been tested at this nucleus, and may be several times off.", "Spin–orbit coupling is left out, which can move the gradients at and beside Ir and Sb. In our tests it moved some heavy elements' by next to nothing, and Bi's in Bi₂Se₃ by over half.", "The gradients are those of the magnetic state, whose order, uneven filling of the orbitals or slight distortion can give a site a gradient or an asymmetry that the structure's symmetry forbids.", "The remaining notes are on the crystal's structure and ground state.", "The magnetic orders were compared without spin–orbit coupling, which is strong on Rh, and can change which is lowest."], "caution": "The crystal's structure or ground state is in some doubt; see the notes after the results.", "values": {"sites": {"Ir": {"isomer_shift_mm_per_s": -0.94, "quadrupole_splitting_mm_per_s": -2.43, "Vzz_1e21_V_per_m2": -15.8, "asymmetry": 0, "Vzz_axis": "along c", "contact_hyperfine_field_T": null}}}, "structure": {"cell": {"a": 4.558, "c": 10.483}, "sites": [["La", "2g", 0, 0.5, 0.2461], ["Rh", "1a", 0, 0, 0], ["Rh", "2g", 0, 0.5, 0.6212], ["Ir", "1b", 0.5, 0.5, 0], ["Sb", "1c", 0.5, 0.5, 0.5], ["Sb", "1d", 0, 0, 0.5], ["Sb", "2g", 0, 0.5, 0.8679]], "relaxed_in": "r²SCAN", "starting_structure": "a calculated one from the Alexandria database"}, "ground_state": {"method": "r²SCAN", "program": "dft", "energy_above_hull_meV_per_atom": 16, "magnetic_order": "ferromagnetic", "kind_of_order_is_decided_in_this_method": false}, "notes_on_the_results": {"notes": ["The parameters are for atoms at rest. Velocities are for the γ ray of 73 keV. The splitting has the sign of eQVzz, for the ground level's tabulated quadrupole moment Q of +751 mb (Stone, IAEA, INDC(NDS)-0833, 2021).", "At Ir the calculation gives a contact hyperfine field of +37.2 T, counted as positive along the crystal's net spin moment.", "By Löwdin's projections in the DFT code, Ir's d orbitals hold 8.20 electrons, and dxy + dx²−y² − (dxz + dyz)/2 − dz² is −0.14, with z along the axis of Vzz. These counts move charge from anions to cations, so they compare only between sites with like neighbours, and to about 0.03 electron. A positive imbalance makes Vzz more positive, but uneven p orbitals, which aren't counted, often outweigh it.", "The isomer shift is against Ir metal, from the density at the nucleus by a straight line that is fitted to the measured shifts of 7 sites. So few sites make the known error itself unsure, and five of them are complex ions, which we calculated in salts of our own choice.", "The remaining notes are on the crystal's structure and ground state.", "The magnetic order is undecided, since the lowest states are too close to rank with confidence. DFT often gives a metal weak moments that the real one lacks, so this one's may not be real."]}, "run_times": {"this_property": ["r²SCAN single point with electric field gradients (10 atoms, 1,800 k-points, spin-polarised): 3.1 min on 16 vCPUs (Intel Xeon).", "r²SCAN single point with electric field gradients on a coarser k-mesh as a check (10 atoms, 864 k-points, spin-polarised): 4.6 min on 4 vCPUs (Intel Xeon).", "r²SCAN single point (10 atoms, 512 k-points, spin-polarised): 69 s on 16 vCPUs (AMD EPYC).", "Together these used 86 vCPU-minutes."]}}